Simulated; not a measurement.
{"property": "hyperfine couplings of a paramagnetic defect, as ESR and ENDOR would see them", "host": "monoclinic ZrO₂", "formula": "ZrO2", "defect": "Hf on a site of Zr next to N on a site of O", "symbol": "Hf_Zr–N_O", "charge": 2, "spin_S": "1/2", "lies_on": "site 2 of O's 2 kinds (3 Zr at a mean 2.09 Å in the crystal)", "method": "Every coupling is calculated by DFT, and not measured, in the plane-wave PAW program VASP 6.6.1 (a patched build), with the tensors as in Szász, Hornos, Marsman and Gali (Phys. Rev. B 88, 075202). Each is under its method's name: the screened hybrid HSE06; DD-PBE0, an unscreened hybrid with a share of 1/ε∞ = 0.206 of exact exchange (with ε∞ from r²SCAN in our DFT code); the meta-GGA r²SCAN; or the GGA PBEsol. With less exact exchange a trapped carrier tends to spread further. The cell has 144 sites, on r²SCAN's lattice from our DFT code, with the Γ point alone, a cutoff of 400 eV and the PAW files Hf_sv, N, O and Zr_sv_GW. The starting structure and the spin came from an earlier search over sites, shapes and spins, in r²SCAN and HSE06 in our DFT code. HSE06 relaxed it at that spin, aiming at forces under 0.05 eV/Å. Each method was then made self-consistent at that one structure and spin, from HSE06's orbitals. The contact term includes VASP's perturbative term for the core's polarisation at N and O, which VASP finds with a GGA's potential in every method. It leaves out the frozen core's polarisation at Hf and Zr. No quadrupole coupling is given for Hf, as the field gradient there depends too much on the PAW file or on spin–orbit coupling. The calculation is scalar-relativistic, with no spin–orbit coupling, and so has no g shift and no orbital term. It has no vibrations either. Nuclear spins, moments and abundances are from EasySpin's table, after Stone (IAEA INDC(NDS)-0658 and 0650).", "lab_check": "For nuclei other than transition-metal guests' own, the method passed its check against 73 measured couplings of 45 centres: HSE06's median error in a coupling's size was 7%, with 65 within 30%. DD-PBE0's was 7%, r²SCAN's 10% and PBEsol's 19%. HSE06's median error in 16 measured quadrupole couplings' sizes was 8%, and 58 of 71 centres had the point group of their source's model. Signs weren't checked, and many of the measured values were read from abstracts or from others' tables. Another 8 measured centres have no finished calculation.", "known_error": "In tests in HSE06 on a few centres, the largest coupling of the atom with the most spin changed by up to 7% in a cell twice as large (5 centres, in SiC, AlN, Si₃N₄ and HfO₂), by up to 3% with a higher cutoff and finer grids (9 centres), and by under 1% when relaxed further (10). In the first two of those tests, weaker couplings changed by up to 11% and 6%. All of those were at the Γ point. For five more centres in smaller cells of InGaZnO₄, In₂O₃ and ZnO, three of them at a mean-value point, the higher cutoff and finer grids changed none by over 4%. In narrower gaps the spin reaches further, and the errors are larger: for Se⁺ in Si, in PBEsol, 512 sites on a mesh changed the nearest Si's coupling by about 20%, and a weaker one by over a factor of two. Each PAW file was tested on a few small radicals or free ions, against all-electron X2C in PySCF in the same functional, with the coupling's operator by our own code. Each isotope below has VASP's error in a for the worst test with s-like spin, and for the worst with pure p or d spin, whose a comes from polarisation alone, where there was such a test. Those errors are percentages of the all-electron HSE06 value, and a positive one lies on the side away from zero. With p or d spin, much of r²SCAN's and PBEsol's difference from HSE06 in a is this error in the core's treatment, so b and the atoms' spins compare the functionals more fairly. The field gradients weren't tested in that way. Quadrupole couplings of B, Zn, Ga, Ge and In may be somewhat off. Searching 61 defects again, with three times the random moves, found a lower state at 7 of their 183 stable charges (4%).", "definitions": "Couplings are for H = S·A·I, with the state's whole spin S, and include the sign of the isotope's magnetic moment. The isotropic part a is the contact term. The axial part b is half of the dipolar principal value of largest size, so an axial tensor has a + 2b along its axis and a − b across it. At g = 2, 28.0 MHz splits a line by 1 mT. Vzz is the electric field gradient's principal value of largest size, and η is |Vxx − Vyy|/|Vzz|. In the methods other than HSE06, b and Vzz are from the principal values whose axes lie nearest to HSE06's. An atom's spin is the net spin, in electrons, of all the space that is nearer to it than to any other atom, so a vacancy's is shared among its neighbours. The parts by angular momentum are those within its PAW sphere, which misses much of a diffuse orbital and can take in some of a neighbour's. Places are in Å from the defect's middle. They and the axes are in the Cartesian frame of the primitive cell below. A small v is a vacancy.", "notes": ["A small a of Zr is rough, and wasn't used in finding the point group. The couplings were calculated with VASP's fine grid doubled. "], "structure_in_HSE06": {"in_words": "One Hf lies on a 7-fold site of Zr, with 6 O at 2.06 to 2.25 Å and 1 N at 2.24 Å. One N lies 0.88 Å from a 3-fold site of O, with 1 O at 1.38 Å, 1 Zr at 2.16 Å and 1 Hf at 2.24 Å. Those two atoms are 2.24 Å apart.", "atoms_as_element_x_y_z_spin": ["Hf 0.91 -0.60 -0.26 0.00", "N -0.91 0.60 0.26 0.78", "O -1.08 1.00 1.56 0.13", "O -0.38 -2.06 0.40 0.02", "O 2.36 -1.69 -1.32 0.00", "O 1.94 -1.60 1.31 0.00", "O -0.03 -1.12 -2.09 0.00", "O 1.54 0.94 1.07 0.01", "Zr -2.28 2.26 0.07 -0.01", "O 1.86 0.99 -1.53 0.00", "O -0.46 3.18 0.41 0.03", "O -3.11 1.04 -1.54 0.00", "O -3.65 0.97 1.12 0.00"]}, "spin_on_all_atoms_by_element": {"HSE06": {"Hf": 0.0, "N": 0.78, "O": 0.22, "Zr": 0.01}, "DD-PBE0": {"Hf": 0.0, "N": 0.77, "O": 0.23, "Zr": 0.01}, "r²SCAN": {"Hf": -0.01, "N": 0.76, "O": 0.23, "Zr": 0.01}, "PBEsol": {"Hf": 0.0, "N": 0.7, "O": 0.28, "Zr": 0.03}}, "isotopes": {"¹⁴N": {"I": "1", "γ/2π_MHz/T": 3.078, "Q_barn": 0.02044, "natural_abundance_percent": 99.632, "tests_on_radicals": {"with s-like spin": {"all_electron_a_in_HSE06_MHz": 127, "VASP's_error_percent": {"HSE06": 2, "r²SCAN": 13, "PBEsol": 5}}, "with pure p spin": {"all_electron_a_in_HSE06_MHz": 26.2, "VASP's_error_percent": {"HSE06": 6, "r²SCAN": 67, "PBEsol": 22}}, "VASP's_error_in_b_in_HSE06_percent": 3}}, "¹⁷⁷Hf": {"I": "7/2", "γ/2π_MHz/T": 1.728, "Q_barn": 3.37, "natural_abundance_percent": 18.6, "tests_on_radicals": {"with pure d spin": "none", "with s-like spin": {"all_electron_a_in_HSE06_MHz": 511, "VASP's_error_percent": {"HSE06": 10, "r²SCAN": 10, "PBEsol": 12}}, "VASP's_error_in_b_in_HSE06_percent": -7}}, "¹⁷O": {"I": "5/2", "γ/2π_MHz/T": -5.774, "Q_barn": -0.0256, "natural_abundance_percent": 0.038, "tests_on_radicals": {"with s-like spin": {"all_electron_a_in_HSE06_MHz": -275, "VASP's_error_percent": {"HSE06": 3, "r²SCAN": 15, "PBEsol": 6}}, "with pure p spin": {"all_electron_a_in_HSE06_MHz": -58.8, "VASP's_error_percent": {"HSE06": 5, "r²SCAN": 69, "PBEsol": 19}}, "VASP's_error_in_b_in_HSE06_percent": 2}}, "⁹¹Zr": {"I": "5/2", "γ/2π_MHz/T": -3.975, "Q_barn": -0.176, "natural_abundance_percent": 11.22, "tests_on_radicals": {"with pure d spin": {"all_electron_a_in_HSE06_MHz": 241, "VASP's_error_percent": {"HSE06": 16, "r²SCAN": 58}}, "with s-like spin": {"all_electron_a_in_HSE06_MHz": -255, "VASP's_error_percent": {"HSE06": -12, "r²SCAN": -9, "PBEsol": -10}}, "VASP's_error_in_b_in_HSE06_percent": 0}}}, "about_the_shells": "No symmetry was imposed on the runs. The approximate point group has those of the crystal's operations that keep the nearby atoms within 0.07 Å (0.2 Å in a flexible network, if its bonds match), and the main spins and their couplings within 15%, in HSE06 or on a mesh if one was run. Spins and tensors are averaged over it, since the supercell and its k-point often have less symmetry than the defect. Where they split like nuclei by more than that, the group found is too low. A shell is the nuclei of one element that lie about as far from the defect's middle and whose principal values match within about 5% of the largest, by symmetry or by chance. Its values are their mean, and its place, neighbours and axis are those of one of them. Only the defect's own atoms, those with the most spin and the most strongly coupled are given, and none that lies nearly as close to the defect's image in the next cell. The values are for one frozen structure, whose spin can be gathered on fewer atoms than ESR finds. A real centre that hops or tunnels between like distortions shows their average, and one on another of the host's sites may differ.", "approximate_point_group": "C1", "shells": [{"nucleus": "¹⁴N", "count": 1, "role": "the defect's own and the one with the most spin in HSE06", "place_Å": "-0.91 0.60 0.26", "neighbours": "1 O at 1.38 Å, 1 Zr at 2.16 Å and 1 Hf at 2.24 Å", "spin_on_each_atom": {"HSE06": 0.775, "DD-PBE0": 0.765, "r²SCAN": 0.759, "PBEsol": 0.696}, "spin_in_its_sphere_in_HSE06": {"s": 0.021, "p": 0.517}, "isotropic_a_MHz": {"HSE06": 32.8, "DD-PBE0": 30.5, "r²SCAN": 57.4, "PBEsol": 21.1}, "core's_part_of_a_in_HSE06_MHz": -39.9, "axial_b_MHz": {"HSE06": 39.8, "DD-PBE0": 39.4, "r²SCAN": 40.0, "PBEsol": 35.3}, "principal_values_in_HSE06_MHz": [113, -8.37, -5.62], "axis_of_b_in_HSE06": "0.63 0.77 -0.12", "quadrupole_coupling_eQVzz/h_MHz": {"HSE06": -6.81, "DD-PBE0": -6.77, "r²SCAN": -6.8, "PBEsol": -6.31}, "η_in_HSE06": 0.52}, {"nucleus": "¹⁷⁷Hf", "count": 1, "role": "the defect's own", "place_Å": "0.91 -0.60 -0.26", "from_the_nearest_atom_with_the_most_spin_Å": 2.24, "neighbours": "6 O at 2.06 to 2.25 Å and 1 N at 2.24 Å", "spin_on_each_atom": {"HSE06": -0.004, "DD-PBE0": -0.004, "r²SCAN": -0.006, "PBEsol": -0.002}, "spin_in_its_sphere_in_HSE06": {"p": -0.001, "d": -0.006}, "isotropic_a_MHz": {"HSE06": -15.5, "DD-PBE0": -14.8, "r²SCAN": -17.7, "PBEsol": -12.7}, "axial_b_MHz": {"HSE06": -0.82, "DD-PBE0": -0.79, "r²SCAN": -0.88, "PBEsol": -0.62}, "principal_values_in_HSE06_MHz": [-17.1, -14.9, -14.4], "axis_of_b_in_HSE06": "0.86 -0.30 -0.41"}, {"nucleus": "¹⁷O", "count": 1, "place_Å": "-1.08 1.00 1.56", "from_the_nearest_atom_with_the_most_spin_Å": 1.38, "neighbours": "1 N at 1.38 Å and 3 Zr at 2.29 to 2.31 Å", "spin_on_each_atom": {"HSE06": 0.126, "DD-PBE0": 0.129, "r²SCAN": 0.128, "PBEsol": 0.142}, "spin_in_its_sphere_in_HSE06": {"s": 0.002, "p": 0.092}, "isotropic_a_MHz": {"HSE06": -13.4, "DD-PBE0": -12.3, "r²SCAN": -24.4, "PBEsol": -6.4}, "core's_part_of_a_in_HSE06_MHz": 17.3, "axial_b_MHz": {"HSE06": -23.3, "DD-PBE0": -23.5, "r²SCAN": -22.7, "PBEsol": -24.2}, "principal_values_in_HSE06_MHz": [-59.9, 11.7, 7.94], "axis_of_b_in_HSE06": "0.60 0.79 -0.13", "quadrupole_coupling_eQVzz/h_MHz": {"HSE06": -11.5, "DD-PBE0": -11.4, "r²SCAN": -11.5, "PBEsol": -10.5}, "η_in_HSE06": 0.48}, {"nucleus": "⁹¹Zr", "count": 1, "place_Å": "0.45 2.55 2.28", "from_the_nearest_atom_with_the_most_spin_Å": 3.12, "neighbours": "7 O at 2.03 to 2.29 Å", "spin_on_each_atom": {"HSE06": 0.011, "DD-PBE0": 0.011, "r²SCAN": 0.012, "PBEsol": 0.014}, "spin_in_its_sphere_in_HSE06": {"s": 0.003, "p": 0.001, "d": 0.006}, "isotropic_a_MHz": {"HSE06": -17.7, "DD-PBE0": -17.9, "r²SCAN": -17.3, "PBEsol": -19.8}, "axial_b_MHz": {"HSE06": -2.94, "DD-PBE0": -3.03, "r²SCAN": -2.95, "PBEsol": -3.55}, "principal_values_in_HSE06_MHz": [-23.6, -15.0, -14.6], "axis_of_b_in_HSE06": "0.67 0.69 0.30", "quadrupole_coupling_eQVzz/h_MHz": {"HSE06": -34.7, "DD-PBE0": -34.7, "r²SCAN": -34.3, "PBEsol": -34.2}, "η_in_HSE06": 0.72}, {"nucleus": "¹⁷O", "count": 1, "place_Å": "-0.38 -2.06 0.40", "from_the_nearest_atom_with_the_most_spin_Å": 2.71, "neighbours": "1 Hf at 2.06 Å and 2 Zr at 2.08 to 2.13 Å", "spin_on_each_atom": {"HSE06": 0.025, "DD-PBE0": 0.026, "r²SCAN": 0.029, "PBEsol": 0.036}, "spin_in_its_sphere_in_HSE06": {"s": 0.001, "p": 0.021}, "isotropic_a_MHz": {"HSE06": -8.49, "DD-PBE0": -8.3, "r²SCAN": -10.1, "PBEsol": -7.69}, "core's_part_of_a_in_HSE06_MHz": 3.46, "axial_b_MHz": {"HSE06": -4.42, "DD-PBE0": -4.57, "r²SCAN": -5.06, "PBEsol": -5.75}, "principal_values_in_HSE06_MHz": [-17.3, -4.1, -4.04], "axis_of_b_in_HSE06": "-0.41 0.91 0.04", "quadrupole_coupling_eQVzz/h_MHz": {"HSE06": -0.98, "DD-PBE0": -0.94, "r²SCAN": -0.84, "PBEsol": -0.81}, "η_in_HSE06": 0.24}, {"nucleus": "⁹¹Zr", "count": 1, "place_Å": "-2.65 -0.20 2.76", "from_the_nearest_atom_with_the_most_spin_Å": 3.15, "neighbours": "7 O at 2.07 to 2.31 Å", "spin_on_each_atom": {"HSE06": 0.006, "DD-PBE0": 0.007, "r²SCAN": 0.007, "PBEsol": 0.009}, "spin_in_its_sphere_in_HSE06": {"s": 0.002, "p": 0.001, "d": 0.004}, "isotropic_a_MHz": {"HSE06": -12.4, "DD-PBE0": -12.8, "r²SCAN": -12.4, "PBEsol": -14.7}, "axial_b_MHz": {"HSE06": -1.85, "DD-PBE0": -1.92, "r²SCAN": -1.84, "PBEsol": -2.28}, "principal_values_in_HSE06_MHz": [-16.1, -10.6, -10.5], "axis_of_b_in_HSE06": "0.60 0.62 -0.51", "quadrupole_coupling_eQVzz/h_MHz": {"HSE06": -44.7, "DD-PBE0": -44.7, "r²SCAN": -43.5, "PBEsol": -44.5}, "η_in_HSE06": 0.07}, {"nucleus": "¹⁷O", "count": 1, "place_Å": "-0.46 3.18 0.41", "from_the_nearest_atom_with_the_most_spin_Å": 2.63, "neighbours": "3 Zr at 2.07 to 2.17 Å", "spin_on_each_atom": {"HSE06": 0.029, "DD-PBE0": 0.03, "r²SCAN": 0.032, "PBEsol": 0.04}, "spin_in_its_sphere_in_HSE06": {"s": 0.001, "p": 0.023}, "isotropic_a_MHz": {"HSE06": -4.76, "DD-PBE0": -4.53, "r²SCAN": -6.88, "PBEsol": -3.56}, "core's_part_of_a_in_HSE06_MHz": 3.8, "axial_b_MHz": {"HSE06": -4.75, "DD-PBE0": -4.88, "r²SCAN": -5.33, "PBEsol": -5.95}, "principal_values_in_HSE06_MHz": [-14.3, -0.21, 0.19], "axis_of_b_in_HSE06": "-0.33 0.81 0.48", "quadrupole_coupling_eQVzz/h_MHz": {"HSE06": 0.63, "DD-PBE0": 0.59, "r²SCAN": 0.47, "PBEsol": 0.44}, "η_in_HSE06": 0.87}, {"nucleus": "¹⁷O", "count": 1, "place_Å": "1.54 0.94 1.07", "from_the_nearest_atom_with_the_most_spin_Å": 2.61, "neighbours": "1 Hf at 2.13 Å and 3 Zr at 2.14 to 2.29 Å", "spin_on_each_atom": {"HSE06": 0.011, "DD-PBE0": 0.011, "r²SCAN": 0.012, "PBEsol": 0.013}, "spin_in_its_sphere_in_HSE06": {"p": 0.009}, "isotropic_a_MHz": {"HSE06": -3.37, "DD-PBE0": -3.22, "r²SCAN": -3.86, "PBEsol": -2.39}, "core's_part_of_a_in_HSE06_MHz": 1.44, "axial_b_MHz": {"HSE06": -2.11, "DD-PBE0": -2.14, "r²SCAN": -2.34, "PBEsol": -2.32}, "principal_values_in_HSE06_MHz": [-7.59, -1.33, -1.17], "axis_of_b_in_HSE06": "0.85 -0.11 0.51", "quadrupole_coupling_eQVzz/h_MHz": {"HSE06": -0.95, "DD-PBE0": -0.94, "r²SCAN": -0.89, "PBEsol": -0.85}, "η_in_HSE06": 0.29}], "agreement_between_methods": {"about": "Each is against HSE06. The overlap is 1 − Σ|s − s′|/Σ(|s| + |s′|) over all atoms, and is 1 where their spins are the same. The counts and the mean are over the shells above that have a principal value of 5 MHz or more in HSE06, and the mean is of the changes' sizes, in the principal value whose axis lies nearest to that of HSE06's largest. DD-PBE0 has nearly HSE06's share of exact exchange in this host, so their agreement is little test.", "DD-PBE0": {"overlap_of_the_atoms'_spins": 0.99, "shells_with_the_same_sign_of_a": "8 of 8", "same_strongest_shell": true, "mean_change_in_the_largest_principal_value_percent": 2}, "r²SCAN": {"overlap_of_the_atoms'_spins": 0.98, "shells_with_the_same_sign_of_a": "8 of 8", "same_strongest_shell": true, "mean_change_in_the_largest_principal_value_percent": 13}, "PBEsol": {"overlap_of_the_atoms'_spins": 0.92, "shells_with_the_same_sign_of_a": "8 of 8", "same_strongest_shell": true, "mean_change_in_the_largest_principal_value_percent": 13}}, "host_crystal": {"space_group": "P2_1/c", "primitive_cell_Å": ["5.1534 0.0000 -0.0098", "0.0000 5.2249 0.0000", "-0.8617 0.0000 5.2606"], "supercell_matrix": [[-1, -2, -1], [1, -2, 1], [-2, 1, 1]], "nearest_image_Å": 12.5}, "run_times": ["a rough start in PBEsol or PBEsol+U, an HSE06 relaxation, and the couplings in HSE06 and then in the three other methods, in VASP (144 atoms): 13,805 s on 16 vCPUs (AMD EPYC)."]}